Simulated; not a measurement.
{"formula": "InCrAsO6", "space_group": "P4_2nm", "property": "lattice thermal conductivity", "of": {"temperature_K": 300}, "method": {"name": "harmonic phonons by finite displacements in r²SCAN+U", "program": "Our DFT code for the forces and phonopy 4.13 for the interpolation, with our own scripts for the force constants and sums", "known_error": "In our tests of r²SCAN, 11 of 136 crystals with a measured structure had an imaginary mode, and in 7 crystals whose lowest mode was at 20i to 73i cm⁻¹, VASP's lay within 9 cm⁻¹ of it."}, "notes": ["The remaining notes are on the crystal's structure and ground state.", "r²SCAN+U can choose the wrong magnetic order, or give one to a crystal that really has none."], "caution": "Some of these results are doubtful; see the notes after them.", "structure": {"cell": {"a": 4.548, "c": 9.026}, "sites": [["In", "2a", 0, 0, 0], ["Cr", "2a", 0, 0, 0.3306], ["As", "2a", 0, 0, 0.6638], ["O", "4c", 0.1767, 0.1767, 0.5041], ["O", "4c", 0.2036, 0.2036, 0.8133], ["O", "4c", 0.2166, 0.2166, 0.1777]], "relaxed_in": "r²SCAN+U (U = 1 eV on Cr)", "starting_structure": "a calculated one from the Alexandria database"}, "values": {"conductivity_W_per_m_K": null}, "ground_state": {"method": "r²SCAN+U", "program": "our DFT code", "energy_above_hull_meV_per_atom": 127, "magnetic_order": "ferromagnetic"}, "notes_on_the_results": {"notes": ["No conductivity was calculated, since the Boltzmann equation needs every phonon to be real.", "There are imaginary modes at 1 of the 6 wavevectors that were calculated. The lowest calculated mode is 16i cm⁻¹ at Z. It has 32% of its kinetic energy on As, 30% on O, 26% on In and 12% on Cr, and moves the atoms mostly perpendicular to c. So the crystal would probably distort at 0 K, unless zero-point motion prevents it. Heat can make such a structure stable, which harmonic phonons can't show.", "The remaining notes are on the crystal's structure and ground state.", "In our tests on oxides of tetravalent or pentavalent Cr, so narrow a gap in r²SCAN with a U was typically a quarter of HSE06's. So it may be several times too narrow, though the only one that we could set against measurement was too wide."]}, "run_times": {"this_property": ["Our DFT code, r²SCAN+U single point, 74 runs (spin-polarised): from 31 s (18 atoms, 512 k-points) to 4.8 min (36 atoms, 256 k-points) on 16 vCPUs, summing to 3.7 h.", "Our DFT code, PBEsol+U single point, 10 runs (18 atoms, spin-polarised): from 9 s (75 k-points) to 60 s (256 k-points) on 4 vCPUs, summing to 3.5 min.", "Our DFT code, PBEsol+U search for the lowest filling of the orbitals, 2 runs (18 atoms, 18 k-points, spin-polarised, light settings): 10 to 38 s each on 4 vCPUs (Intel Xeon).", "Our DFT code, PBEsol+U relaxation (18 atoms, 100 k-points, spin-polarised, 6 steps): 14 s on 16 vCPUs (AMD EPYC).", "Our DFT code, PBEsol+U single point with band energies (18 atoms, 192 k-points, bands at 72 k-points, spin-polarised): 14 s on 16 vCPUs (AMD EPYC).", "Our DFT code, PBEsol+U single point with band energies (18 atoms, 192 k-points, bands at 3 k-points, spin-polarised): 25 s on 4 vCPUs (Intel Xeon).", "phonopy, phonon spectrum and thermal properties from given force constants (18 atoms): 2 s on 4 vCPUs (Intel Xeon).", "phonopy, phonon density of states from given force constants (18 atoms): 2 s on 4 vCPUs (Intel Xeon).", "Together these used 60 vCPU-hours."]}}